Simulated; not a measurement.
{"formula": "Ag8SnSe6", "space_group": "Pmn2_1", "property": "effective masses", "method": {"name": "r²SCAN without spin–orbit coupling or phonons, as the bare bands' conductivity masses, averaged over each edge's carriers at 300 K", "program": "The DFT code and BoltzTraP2 26.3.1"}, "notes": ["A carrier's mass is the harmonic mean over directions.", "The distance to the next band is the least at one k-point, among the states within 0.1 eV of the edge.", "Spin–orbit coupling on its heavy atoms can change the masses markedly.", "Coordinates of k are in the reciprocal axes of the conventional cell.", "The remaining notes are on the crystal's structure and ground state.", "r²SCAN puts Cu's and Ag's filled d levels too high, so such a compound's gap is typically 0.6 to 1.1 eV too narrow, and can close."], "caution": "Some of these results are doubtful; see the notes after them.", "values": {"electron_mass_mₑ": 0.097, "electron_masses_by_direction_mₑ": {"along b": 0.086, "along c": 0.097, "along a": 0.11}, "electron_density_of_states_mass_mₑ": 0.089, "effective_density_of_conduction_states_at_300_K_per_cm3": 6.7e+17, "conduction_bottom_at": "Γ", "distance_to_the_next_conduction_band_eV": 0.84, "hole_mass_mₑ": 2.0, "hole_masses_by_direction_mₑ": {"along c": 1.9, "along b": 1.9, "along a": 2.4}, "hole_density_of_states_mass_mₑ": 3.4, "effective_density_of_valence_states_at_300_K_per_cm3": 1.6e+20, "valence_top_at": "Γ", "distance_to_the_next_valence_band_eV": 0.03}, "measured": ["Measured: electron mass 0.2 m_e (300 K, density-of-states mass from Seebeck and Hall data)."], "structure": {"cell": {"a": 8.057, "b": 7.843, "c": 11.028}, "sites": [["Ag", "2a", 0, 0.1224, 0], ["Ag", "2a", 0, 0.2096, 0.4288], ["Ag", "4b", 0.2181, 0.6663, 0.0978], ["Ag", "4b", 0.212, 0.612, 0.8244], ["Ag", "4b", 0.1921, 0.0338, 0.2226], ["Sn", "2a", 0, 0.7486, 0.475], ["Se", "2a", 0, 0.3128, 0.2031], ["Se", "2a", 0, 0.5007, 0.6225], ["Se", "2a", 0, 0.7915, 0.9561], ["Se", "2a", 0, 1.0051, 0.613], ["Se", "4b", 0.2405, 0.2538, 0.8479]], "relaxed_in": "r²SCAN", "starting_structure": "a measured one from the Crystallography Open Database"}, "ground_state": {"method": "r²SCAN", "program": "dft", "energy_above_hull_meV_per_atom": 0, "magnetic_order": "none"}, "notes_on_the_results": {"notes": ["With spin–orbit coupling the valence top is at a point near k = (0.17, 0.12, 0), so the holes' masses may differ from these.", "The gap of these bands, 0.37 eV, is well under HSE06's with spin–orbit coupling, 0.80, so a light band's mass is probably too light.", "The remaining notes are on the crystal's structure and ground state.", "The crystal's relaxation moved far from the starting structure."], "on_the_method": {"known_error": "These bands' gap is far from HSE06's, which our tests don't cover, and a light band's mass can then be off by a factor of two or more."}}, "run_times": {"this_property": ["r²SCAN single point with band energies, 6 runs (30 atoms, 36 k-points): from 47 s (bands at 24 k-points) to 5.4 min (bands at 320 k-points) on 16 vCPUs (AMD EPYC), summing to 18 min.", "BoltzTraP2, band interpolation and Boltzmann transport (30 atoms, 9 bands, 605 irreducible k-points): 14 s on 4 vCPUs (AMD EPYC).", "Together these used 4.7 vCPU-hours."]}}